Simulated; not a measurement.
{"material": "amorphous SiO₂/largely crystalline HfO₂ with an oxide layer of Ge, at 3.6×10¹⁴ cations/cm²", "family": "thinner and thicker dipole layers between amorphous silica and largely crystalline hafnia", "design": {"dopant": "Ge", "codopant": null, "share": 50, "cations": 4}, "added_cations_1e14_per_cm2": {"Ge": 3.63}, "method": "Learned potentials made this structure. NEP89 quenched the two films, and PET-MAD relaxed them, and then, with every mass set to 25 u, melted the middle of the stack at 5000 K, held it at 3200 K for 4.5 ps, cooled it to 1400 K in 9 ps and then to 100 K, and relaxed it. r²SCAN at 500 eV (PAW, Γ point, dipole correction) then relaxed it for up to 12 steps, towards 0.12 eV/Å. Atoms tagged 0 stayed where the potentials put them, and those tagged 2 moved as one body. The undoped stacks' and crystalline oxides' values were calculated beforehand in the DFT code, with the same PAW files. A threshold shift is the vacuum step of a blank, which is the same stack with a layer of HfO₂, less this stack's. The blank's layer has as many cations as this one. What HSE06 adds to the blank is taken from a blank with eight. No cell was tested for whether bonds still join the silica to the hafnia.", "check_against_measurements": "At this dose the method failed its check. With La, Al and Y, mean shifts from the blank were 0.165 V off, where predicting no shift gives 0.166, though the three came out in the measured order. From the stack with no layer, which wasn't the check's zero, they were 0.05 V off. The measured values were interpolated or scaled from other doses, and the other elements and quantities are unchecked at this one. No measured shift was compared for Ge.", "limits": "There is no silicon channel, gate metal or fixed charge, and the layer was put at the interface by hand. The potentials have no explicit long-range electrostatics. PET-MAD's energies favour large dipoles more than r²SCAN's do, so it probably exaggerates differences between layers. The slab's free faces can set its gap. The melt's height is fixed by an assumed volume for each oxide, which the added thickness mostly repeats.", "note": "This is one small glass. Its step scatters from glass to glass by 0.6 to 1.2 V, depending on the layer, so only the mean of many is a prediction. A state's shares are as the DFT code divides it among the atoms, and another division would give other shares.", "zero_of_the_shifts": "The blank only adds HfO₂ to HfO₂, which should shift nothing, yet its vacuum step lies 0.21 ± 0.05 V from that of the stack with no layer, for an unknown cause. So the zero of these shifts is unsure by about that much, and those from the blank were mostly more negative than the measured ones.", "threshold_shift_of_all_cells_V": {"mean": 0.013, "standard_error": 0.075, "cells": 125, "mean_from_the_stack_with_no_layer": 0.232}, "r2SCAN": {"vacuum_step_hafnia_less_silica_eV": -1.764, "slab_gap_eV": 4.058, "highest_filled_state_shares": {"O": 0.94, "Si": 0.0, "Hf": 0.06, "Ge": 0.0}, "lowest_empty_state_shares": {"O": 0.59, "Si": 0.0, "Hf": 0.24, "Ge": 0.17}, "threshold_shift_V": 0.317, "largest_force_left_eV_per_angstrom": 0.092, "dopants": {"Ge": {"effective_coordination_number": 3.9, "oxygen_bond_angstrom": 1.762, "share_of_its_oxygens_on_Si": 0.0, "share_of_its_oxygens_on_Hf": 0.86}}, "Si_O_Si_bridges": 47, "oxygens_on_one_Si": 2, "O_O_bonds": 0}, "structure_from_the_learned_potentials": {"cell_angstrom": [10.5, 10.5, 28.0], "elements": "O Si O O O O Si O O O Si O O Si O O Si Si Si O O Si O O O Si Si O Si O O O Si O O Si Si O O Si O Si O Si O O O O Si Si O O Si O O Si O O Si O O O O O O O Si O O O Si O O O Hf O O O O O Hf O O Hf O O Hf O O O Hf O O O Hf O O O Hf O Hf O O O O O O O O O O O Hf O O Hf Hf Hf O O Hf O O Hf Hf Hf Hf Hf Hf Hf O O O Hf Hf Hf O O O O O O Hf O O Ge Ge Ge O O O O O O O Ge", "tags": "010010001011001101110100101100110100100110001000000100100001011101101111112212221112112212212112212111222112122222112122222121222111111121111212111111111111", "positions_angstrom": [[7.891, 5.193, 6.456], [9.313, 1.822, 10.518], [6.822, 0.282, 8.185], [1.609, 0.13, 8.136], [1.836, 1.445, 10.447], [0.536, 1.276, 6.014], [8.693, 3.921, 7.12], [8.406, 7.182, 8.157], [3.487, 9.087, 12.02], [0.491, 7.145, 8.049], [8.873, 4.711, 10.219], [7.792, 1.749, 10.0], [2.058, 3.404, 5.506], [9.74, 7.282, 9.095], [9.764, 6.087, 10.224], [7.023, 8.862, 10.047], [4.563, 2.6, 8.394], [2.248, 8.091, 11.766], [3.745, 4.042, 10.865], [7.37, 5.115, 10.644], [5.439, 8.671, 7.889], [9.861, 9.382, 11.318], [3.94, 5.146, 5.367], [1.858, 6.798, 5.776], [2.982, 5.06, 9.884], [4.308, 0.776, 6.065], [6.01, 5.916, 10.996], [0.826, 8.913, 11.835], [6.03, 9.64, 9.039], [7.02, 7.79, 5.983], [6.001, 9.769, 12.272], [3.914, 1.06, 12.119], [7.302, 1.797, 8.451], [9.794, 8.737, 9.816], [4.41, 7.724, 5.621], [0.564, 7.515, 6.453], [7.022, 8.643, 11.664], [9.622, 7.086, 5.825], [4.414, 2.258, 5.317], [2.471, 1.819, 11.918], [9.682, 0.524, 11.434], [1.221, 1.483, 8.938], [6.127, 2.892, 8.492], [3.434, 6.524, 6.103], [5.011, 4.767, 11.594], [3.928, 3.719, 7.44], [5.436, 10.142, 5.708], [4.317, 1.161, 7.657], [8.194, 6.815, 6.576], [3.628, 3.622, 5.851], [8.135, 2.38, 7.167], [2.275, 7.126, 13.074], [0.884, 2.815, 6.435], [3.536, 6.479, 7.713], [10.13, 1.576, 9.147], [1.424, 10.497, 6.514], [8.848, 4.271, 8.68], [2.868, 0.084, 5.778], [5.616, 8.594, 6.272], [1.487, 1.591, 13.168], [0.703, 9.109, 6.195], [6.44, 7.148, 11.972], [2.775, 3.422, 11.982], [4.837, 10.231, 9.982], [10.112, 3.799, 6.346], [4.083, 2.759, 9.914], [3.53, 6.486, 9.35], [1.507, 2.741, 7.951], [5.119, 6.578, 9.787], [8.567, 8.799, 12.15], [4.569, 10.178, 11.59], [2.588, 7.512, 10.242], [3.299, 8.722, 15.585], [2.719, 8.587, 18.317], [10.049, 0.642, 21.154], [8.301, 10.025, 20.867], [10.209, 0.797, 19.032], [6.549, 9.703, 22.679], [8.3, 7.302, 20.675], [8.297, 2.052, 20.667], [1.344, 2.246, 15.028], [4.891, 1.278, 17.009], [6.601, 3.51, 18.972], [4.798, 8.556, 22.256], [10.041, 6.13, 19.06], [10.346, 3.391, 18.586], [1.298, 8.558, 22.259], [1.297, 4.779, 20.869], [3.158, 0.933, 15.318], [4.798, 10.026, 20.864], [8.298, 3.303, 22.253], [5.039, 2.773, 14.133], [8.299, 4.777, 20.867], [6.141, 0.196, 15.18], [8.43, 7.276, 18.473], [3.05, 2.01, 22.623], [3.053, 7.262, 22.632], [10.133, 9.095, 15.61], [6.548, 5.891, 21.158], [3.02, 0.824, 18.901], [2.908, 6.956, 14.96], [5.099, 3.913, 16.544], [4.796, 4.778, 20.868], [6.545, 7.263, 22.626], [6.547, 2.011, 22.621], [7.123, 4.648, 14.43], [1.229, 6.894, 16.371], [4.794, 7.303, 20.672], [7.991, 9.086, 17.613], [4.796, 2.052, 20.667], [10.045, 2.009, 22.626], [1.298, 10.027, 20.866], [3.048, 0.642, 21.152], [1.295, 7.305, 20.677], [10.297, 8.572, 18.405], [8.442, 2.74, 18.474], [8.3, 8.555, 22.258], [8.884, 4.658, 15.316], [3.047, 9.704, 22.679], [1.295, 2.054, 20.669], [4.797, 3.303, 22.253], [10.05, 9.702, 22.683], [10.046, 7.26, 22.635], [1.254, 7.172, 18.534], [10.048, 5.893, 21.161], [1.286, 2.118, 18.6], [1.296, 3.305, 22.255], [6.55, 0.64, 21.151], [3.047, 5.893, 21.16], [9.834, 10.199, 17.307], [6.484, 6.666, 18.803], [2.976, 6.13, 19.136], [8.359, 1.146, 17.113], [5.045, 2.465, 18.683], [4.553, 7.333, 18.515], [6.637, 10.48, 17.168], [6.547, 4.451, 22.681], [8.276, 4.012, 17.026], [5.106, 9.125, 17.642], [2.277, 3.906, 15.741], [3.784, 6.21, 16.871], [10.048, 4.45, 22.683], [3.353, 10.089, 17.104], [3.046, 4.451, 22.683], [3.123, 3.441, 18.316], [3.453, 4.462, 16.907], [5.47, 4.367, 14.793], [4.851, 1.358, 15.115], [6.414, 0.866, 19.001], [9.968, 6.165, 14.367], [9.472, 3.394, 11.043], [8.848, 6.612, 16.594], [10.117, 3.138, 14.938], [1.0, 1.041, 16.762], [4.374, 5.647, 14.416], [10.14, 7.362, 15.589]]}, "structure_after_r2SCAN": {"cell_angstrom": [10.5, 10.5, 28.0], "elements": "O Si O O O O Si O O O Si O O Si O O Si Si Si O O Si O O O Si Si O Si O O O Si O O Si Si O O Si O Si O Si O O O O Si Si O O Si O O Si O O Si O O O O O O O Si O O O Si O O O Hf O O O O O Hf O O Hf O O Hf O O O Hf O O O Hf O O O Hf O Hf O O O O O O O O O O O Hf O O Hf Hf Hf O O Hf O O Hf Hf Hf Hf Hf Hf Hf O O O Hf Hf Hf O O O O O O Hf O O Ge Ge Ge O O O O O O O Ge", "tags": "010010001011001101110100101100110100100110001000000100100001011101101111112212221112112212212112212111222112122222112122222121222111111121111212111111111111", "positions_angstrom": [[7.891, 5.193, 6.456], [9.303, 1.828, 10.526], [6.822, 0.282, 8.185], [1.609, 0.13, 8.136], [1.883, 1.417, 10.405], [0.536, 1.276, 6.014], [8.693, 3.921, 7.12], [8.406, 7.182, 8.157], [3.489, 9.012, 11.974], [0.491, 7.145, 8.049], [8.883, 4.715, 10.215], [7.789, 1.758, 9.998], [2.058, 3.404, 5.506], [9.74, 7.282, 9.095], [9.775, 6.092, 10.223], [7.019, 8.846, 10.04], [4.563, 2.6, 8.394], [2.218, 8.069, 11.669], [3.748, 4.024, 10.873], [7.378, 5.119, 10.622], [5.439, 8.671, 7.889], [9.847, 9.38, 11.301], [3.94, 5.146, 5.367], [1.858, 6.798, 5.776], [2.977, 5.062, 9.92], [4.308, 0.776, 6.065], [6.013, 5.897, 10.986], [0.824, 8.925, 11.796], [6.03, 9.64, 9.039], [7.02, 7.79, 5.983], [5.99, 9.729, 12.248], [3.917, 0.993, 12.112], [7.302, 1.797, 8.451], [9.774, 8.744, 9.8], [4.41, 7.724, 5.621], [0.564, 7.515, 6.453], [7.022, 8.613, 11.652], [9.622, 7.086, 5.825], [4.414, 2.258, 5.317], [2.495, 1.772, 11.867], [9.651, 0.513, 11.427], [1.221, 1.483, 8.938], [6.127, 2.892, 8.492], [3.434, 6.524, 6.103], [5.039, 4.723, 11.573], [3.928, 3.719, 7.44], [5.436, 10.142, 5.708], [4.317, 1.161, 7.657], [8.194, 6.815, 6.576], [3.628, 3.622, 5.851], [8.135, 2.38, 7.167], [2.216, 7.013, 12.898], [0.884, 2.815, 6.435], [3.536, 6.479, 7.713], [10.136, 1.588, 9.166], [1.424, 10.497, 6.514], [8.848, 4.271, 8.68], [2.868, 0.084, 5.778], [5.616, 8.594, 6.272], [1.438, 1.469, 13.027], [0.703, 9.109, 6.195], [6.442, 7.122, 11.973], [2.799, 3.37, 11.994], [4.827, 10.22, 9.965], [10.112, 3.799, 6.346], [4.084, 2.752, 9.913], [3.521, 6.474, 9.337], [1.507, 2.741, 7.951], [5.102, 6.566, 9.801], [8.566, 8.773, 12.14], [4.562, 10.118, 11.564], [2.554, 7.533, 10.143], [3.323, 8.572, 15.358], [2.705, 8.428, 18.061], [10.03, 0.477, 20.887], [8.283, 9.861, 20.6], [10.193, 0.62, 18.776], [6.531, 9.539, 22.411], [8.281, 7.137, 20.408], [8.278, 1.887, 20.4], [1.308, 2.131, 14.858], [4.907, 1.13, 16.759], [6.591, 3.348, 18.73], [4.78, 8.391, 21.989], [10.035, 5.961, 18.796], [10.326, 3.218, 18.316], [1.279, 8.393, 21.992], [1.279, 4.614, 20.602], [3.141, 0.816, 15.111], [4.779, 9.862, 20.597], [8.279, 3.138, 21.986], [5.133, 2.616, 13.932], [8.28, 4.612, 20.6], [6.097, -0.0, 14.946], [8.429, 7.105, 18.2], [3.031, 1.846, 22.356], [3.034, 7.097, 22.365], [10.135, 8.942, 15.348], [6.53, 5.726, 20.891], [3.006, 0.666, 18.647], [2.916, 6.81, 14.743], [5.086, 3.775, 16.331], [4.777, 4.614, 20.601], [6.526, 7.098, 22.359], [6.529, 1.846, 22.354], [7.106, 4.56, 14.191], [1.221, 6.737, 16.104], [4.776, 7.138, 20.405], [7.983, 8.909, 17.342], [4.777, 1.887, 20.4], [10.026, 1.845, 22.359], [1.279, 9.862, 20.599], [3.029, 0.477, 20.885], [1.276, 7.14, 20.41], [10.278, 8.398, 18.14], [8.419, 2.578, 18.198], [8.281, 8.39, 21.991], [8.863, 4.547, 15.075], [3.028, 9.539, 22.412], [1.276, 1.89, 20.402], [4.778, 3.138, 21.986], [10.031, 9.537, 22.415], [10.027, 7.095, 22.368], [1.246, 7.008, 18.272], [10.029, 5.728, 20.894], [1.268, 1.953, 18.349], [1.278, 3.14, 21.988], [6.531, 0.475, 20.884], [3.028, 5.728, 20.893], [9.818, 10.032, 17.053], [6.476, 6.506, 18.542], [2.958, 5.962, 18.868], [8.346, 0.98, 16.842], [5.036, 2.316, 18.426], [4.554, 7.188, 18.263], [6.632, 10.309, 16.913], [6.529, 4.286, 22.414], [8.238, 3.869, 16.773], [5.103, 8.979, 17.423], [2.264, 3.789, 15.534], [3.811, 6.072, 16.64], [10.029, 4.286, 22.416], [3.359, 9.936, 16.866], [3.028, 4.286, 22.416], [3.105, 3.274, 18.083], [3.442, 4.329, 16.7], [5.47, 4.226, 14.583], [4.837, 1.197, 14.873], [6.404, 0.707, 18.742], [9.933, 6.034, 14.062], [9.468, 3.399, 11.049], [8.884, 6.44, 16.331], [10.1, 3.025, 14.75], [0.968, 0.884, 16.524], [4.36, 5.489, 14.199], [10.146, 7.211, 15.292]]}, "run_times": ["melt and quench of 2 cells with the learned potential PET-MAD, 64 runs (156 atoms): 2,518 to 5,607 s each on 4 vCPUs (AMD EPYC, Intel Xeon).", "r²SCAN relaxation, 128 runs (156 atoms): 89 to 1,239 s each on 16 vCPUs (AMD EPYC, Intel Xeon).", "HSE06 single point, 3 runs (156 atoms): 444 to 1,556 s each on 16 vCPUs (AMD EPYC, Intel Xeon)."]}